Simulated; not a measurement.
{"formula": "La8Co3Ir", "space_group": "Cm", "property": "relaxed structure and formation energy", "method": {"name": "r²SCAN", "program": "dft", "known_error": "On alloys and other crystals with few anions or none in our tests, it missed measured formation enthalpies by 0.05 eV per atom and volumes by 1.5% on average. Its competing phases and elements may have used any of our builds. Put on one zero, their energies agreed within 0.13 meV per atom in nine of ten, but about one magnetic run in fifty ended in another state."}, "notes": ["A learned potential took the relaxation's first steps, and DFT finished it. No distortion of lower symmetry was looked for, except any that an order of spins or orbitals brings, so the crystal may be unstable against one.", "The values with spin–orbit coupling rest on a further run, with no atom moved. All the others leave it out.", "The hull is built from a list of measured and predicted phases of these elements, in the same method. Most of those were relaxed by a learned potential and then loosely by DFT, which in a few left the potential's cell as it was.", "In our tests the cohesive energies of 22 transition metals missed by 0.4 eV per atom on average, and a compound carries its elements' errors in proportion.", "The states at the Fermi level are averaged over about 0.1 eV.", "A label such as La1 counts that element's sites, in the structure's order.", "The formation energy is relative to double hcp La, ferromagnetic fcc Co (lower in r²SCAN than its usual form) and fcc Ir.", "Our list of phases has no other structure of this formula, so none was compared.", "r²SCAN puts the magnetic metals Cr, Fe and Co too low in energy beside many of their compounds, so one that has been made can seem unstable, most of all where that element is among its competing phases. In our tests, the formation energies of CoSb, Co₂P, Zr₂Co, HfCo₂, FeGe, FeSi and Cr₃Si lay about 0.1 to 0.2 eV per atom above measured ones, but those of Pt's alloys with Cr or Fe (CrPt₃, FePt, FePt₃ and Fe₃Pt) lay about as far below."], "structure": {"cell": {"a": 16.863, "b": 5.615, "c": 8.975, "beta": 108.25}, "sites": [["La", "2a", 0, 0, 0], ["La", "2a", 0.1005, 0, 0.6708], ["La", "2a", 0.2051, 0, 0.3636], ["La", "2a", 0.306, 0, 0.0082], ["La", "2a", 0.4304, 0, 0.6865], ["La", "2a", 0.5381, 0, 0.318], ["La", "2a", 0.7766, 0, 0.7061], ["La", "2a", 0.8853, 0, 0.3492], ["Co", "2a", 0.056, 0, 0.3196], ["Co", "2a", 0.2605, 0, 0.7195], ["Co", "2a", 0.952, 0, 0.7209], ["Ir", "2a", 0.3676, 0, 0.3311]], "relaxed_in": "r²SCAN", "before_relaxation": {"source": "a calculated one from the Alexandria database", "space_group": "Cm", "cell": {"a": 16.942, "b": 5.647, "c": 8.983, "beta": 108.39}, "sites": [["La", "2a", 0, 0, 0], ["La", "2a", 0.0998, 0, 0.6596], ["La", "2a", 0.2104, 0, 0.3578], ["La", "2a", 0.3111, 0, 0.0009], ["La", "2a", 0.4324, 0, 0.6806], ["La", "2a", 0.5413, 0, 0.3143], ["La", "2a", 0.7779, 0, 0.6946], ["La", "2a", 0.886, 0, 0.3425], ["Co", "2a", 0.0524, 0, 0.3126], ["Co", "2a", 0.2629, 0, 0.7016], ["Co", "2a", 0.95, 0, 0.7057], ["Ir", "2a", 0.3717, 0, 0.3259]]}}, "values": {"formation_energy_eV_per_atom": -0.074, "energy_above_hull_meV_per_atom": 146, "cohesive_energy_eV_per_atom": 4.47, "band_gap_eV": 0.0, "states_at_fermi_level_per_eV_per_atom": 0.71, "unenhanced_sommerfeld_coefficient_mJ_per_K2_per_mol_of_atoms": 1.68, "density_g_per_cm3": 6.09, "volume_Å3_per_atom": 33.63, "magnetic_order": "none", "formation_energy_with_spin_orbit_eV_per_atom": -0.066, "band_gap_with_spin_orbit_eV": 0.0, "states_at_fermi_level_with_spin_orbit_per_eV_per_atom": 0.72, "dimensions_of_bonding": 3, "is_polar": true, "nearest_neighbours_Å": {"La–Co": 2.38, "La–Ir": 2.76}, "neighbours": {"La1": "2 Co at 2.38 and 2.72 Å (180° apart) and 7 La at 3.84 to 3.94 Å", "La2": "3 Co (1 at 2.59, 1 at 2.68 and 1 at 3.00 Å, the nearest two 162° apart) and 10 La at 3.71 to 4.11 Å", "La3": "2 Co at 2.42 and 3.03 Å, 1 Ir at 2.85 Å and 10 La at 3.71 to 4.17 Å", "La4": "1 Co at 2.46 Å, 1 Ir at 2.76 Å (Co–La–Ir 176°) and 8 La at 3.82 to 4.06 Å", "La5": "3 Co (2 at 2.84 and 1 at 2.97 Å), 1 Ir at 3.03 Å and 10 La at 3.86 to 4.06 Å", "La6": "2 Co at 2.82 Å, 1 Ir at 2.92 Å and 9 La at 3.88 to 4.11 Å", "La7": "3 Co (2 at 2.83 and 1 at 2.92 Å) and 10 La at 3.83 to 4.16 Å", "La8": "2 Ir at 2.82 Å, 2 Co at 2.97 and 3.17 Å and 3 La (1 at 3.87 and 2 at 3.88 Å)", "Co1 and Co3": "6 La (1 at 2.38 to 2.42 and 5 at 2.68 to 3.17 Å) [octahedron, uneven bonds, angles 81 to 100°]", "Co2": "6 La at 2.46 to 3.03 Å [octahedron, uneven bonds, angles 82 to 98°]", "Ir": "6 La at 2.76 to 3.03 Å [octahedron, angles 85 to 95°]"}, "lowest_mixture_of_other_formulas": [{"formula": "LaCo", "space_group": "P6_3/mmc", "share_of_atoms": 0.361, "formation_energy_eV_per_atom": -0.07, "structure_is_from": "our own calculations"}, {"formula": "La4Co", "space_group": "I4_1/amd", "share_of_atoms": 0.347, "formation_energy_eV_per_atom": -0.05, "structure_is_from": "Alexandria"}, {"formula": "La5Ir2", "space_group": "C2/c", "share_of_atoms": 0.292, "formation_energy_eV_per_atom": -0.608, "structure_is_from": "the Materials Project"}], "energy_above_that_mixture_meV_per_atom": 146}, "notes_on_the_results": {"notes": ["No lower state came from starting with parallel spins."]}, "run_times": {"relaxation_and_ground_state": ["The learned potential PET-OMat, first guess at the structure, which DFT may not use (12 atoms): 8 s on 4 vCPUs (AMD EPYC).", "r²SCAN single point, 2 runs (12 atoms): 1.8 min (100 k-points, light settings) and 2.2 min (30 k-points, spin-polarised) on 4 vCPUs (Intel Xeon).", "r²SCAN single point, 3 runs (12 atoms): from 54 s (225 k-points) to 2.3 min (100 k-points, spin-polarised, light settings) on 16 vCPUs (Intel Xeon), summing to 4.3 min.", "r²SCAN relaxation (12 atoms, 120 k-points, 6 steps): 62 s on 16 vCPUs (Intel Xeon).", "r²SCAN single point with band energies (12 atoms, 135 k-points, bands at 174 k-points): 75 s on 16 vCPUs (Intel Xeon).", "r²SCAN single point with density of states (12 atoms, 50 k-points, 400-point k-mesh for the density of states): 29 s on 16 vCPUs (Intel Xeon).", "r²SCAN+SOC single point with density of states (12 atoms, 50 k-points, 400-point k-mesh for the density of states): 7.6 min on 16 vCPUs (Intel Xeon).", "Together these used 4.2 vCPU-hours."]}}